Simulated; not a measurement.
{"formula": "BaSm2Se4", "space_group": "Pnma", "property": "electronic permittivity and Born charges", "method": {"name": "HSE06 perturbation theory, with the ions held, on the structure from r²SCAN+rVV10", "program": "our DFT code", "known_error": "In our tests of HSE06 on 19 crystals without moments, the electronic permittivity was typically 2% from the measured one, and at worst 35% too low, but no tested crystal had 4f in the core."}, "notes": ["The indices and the reflectance, at normal incidence, hold well below the gap and above the vibrations, and the polarisability is by Clausius and Mossotti's relation. A single permittivity is a mean over directions, and the single index and the reflectance follow from the mean electronic permittivity. The principal indices are listed lowest first, and the birefringence is their spread.", "Tensors have x along a and y in the plane of a and b, and a Born tensor is that of the atom at its site's listed position, with a row for each direction of the field. An element's sites are numbered in the structure's order.", "The structure's stability wasn't tested in HSE06.", "The remaining notes are on the crystal's structure and ground state.", "Sm is calculated as trivalent, with its 4f electrons held in the core, so their moment and levels are left out. Its PAW file is pslibrary's, regenerated with an added f projector that was set by agreement with VASP.", "Sm's empty 4f level may really lie below the conduction band, and narrow the gap.", "The gap in r²SCAN+rVV10 is typically 20 to 30% too narrow, by our tests."], "caution": "Some of these results are doubtful; see the notes after them.", "values": {"electronic_permittivity": 6.11, "refractive_index": 2.47, "principal_refractive_indices": [2.43, 2.485, 2.502], "birefringence": 0.072, "reflectance_below_the_gap": 0.18, "electronic_polarisability_Å3_per_formula_unit": 31.3, "electronic_permittivity_tensor": [[5.9, 0, 0], [0, 6.26, 0], [0, 0, 6.17]], "born_charges_e": [{"site": "Ba", "mean": 2.73, "tensor": [[2.97, 0, 0.02], [0, 2.47, 0], [0.12, 0, 2.76]]}, {"site": "Sm1", "mean": 4.0, "tensor": [[3.41, 0, -0.27], [0, 4.29, 0], [-0.11, 0, 4.3]]}, {"site": "Sm2", "mean": 3.89, "tensor": [[3.47, 0, -0.44], [0, 4.49, 0], [-0.27, 0, 3.71]]}, {"site": "Se1", "mean": -2.6, "tensor": [[-2.41, 0, -0.09], [0, -2.86, 0], [0.08, 0, -2.51]]}, {"site": "Se2", "mean": -2.68, "tensor": [[-3.04, 0, -0.13], [0, -2.9, 0], [-0.11, 0, -2.11]]}, {"site": "Se3", "mean": -2.64, "tensor": [[-2.33, 0, 0.07], [0, -2.86, 0], [0.02, 0, -2.74]]}, {"site": "Se4", "mean": -2.7, "tensor": [[-2.07, 0, 0.47], [0, -2.63, 0], [0.61, 0, -3.41]]}]}, "structure": {"cell": {"a": 12.771, "b": 4.26, "c": 15.315}, "sites": [["Ba", "4c", 0.2438, 0.25, 0.1624], ["Sm", "4c", 0.0722, 0.25, 0.3927], ["Sm", "4c", 0.0772, 0.25, 0.8984], ["Se", "4c", 0.0823, 0.25, 0.5801], ["Se", "4c", 0.2905, 0.25, 0.8292], ["Se", "4c", 0.3687, 0.25, 0.5237], ["Se", "4c", 0.4804, 0.25, 0.2826]], "relaxed_in": "r²SCAN+rVV10", "starting_structure": "a calculated one from the Materials Project"}, "ground_state": {"method": "r²SCAN+rVV10", "program": "our DFT code", "energy_above_hull_meV_per_atom": 0, "magnetic_order_without_4f_moments": "none"}, "notes_on_the_results": {"notes": ["The field's k-mesh was a little too coarse. So HSE06's response is corrected by two thirds of the change that r²SCAN shows from that mesh to a converged one, since HSE06's electronic permittivity changed by about that share in our tests. Uncorrected, the mean electronic permittivity is 5.94.", "The remaining notes are on the crystal's structure and ground state.", "Learned potentials relaxed some other structures of this formula and put them higher, and DFT didn't calculate them, so one may still be lower."]}, "run_times": {"this_property": ["Our DFT code, HSE06 single point (28 atoms, 6 k-points): 9.1 min on 16 vCPUs (Intel Xeon).", "Our DFT code, HSE06 DFPT permittivity and Born charges with their ground state (28 atoms, 6 k-points): 43 min on 32 vCPUs (Intel Xeon).", "Our DFT code, r²SCAN DFPT permittivity and Born charges with their ground state, 2 runs (28 atoms): 2.0 min (6 k-points) and 24 min (20 k-points, 192-point k-mesh for the field's response in a reduced basis) on 16 vCPUs.", "Together these used 32 vCPU-hours."]}}